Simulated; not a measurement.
{"formula": "Ca2AuSn", "space_group": "Fm-3m", "property": "relaxed structure and formation energy", "method": {"name": "r²SCAN", "program": "dft", "known_error": "On alloys and other crystals with few anions or none in our tests, it missed measured formation enthalpies by 0.05 eV per atom and volumes by 1.5% on average. Its competing phases and elements may have used any of our builds. Put on one zero, their energies agreed within 0.13 meV per atom in nine of ten, but about one magnetic run in fifty ended in another state."}, "notes": ["A learned potential took the relaxation's first steps, and DFT finished it. No distortion of lower symmetry was looked for, except any that an order of spins or orbitals brings, so the crystal may be unstable against one.", "The values with spin–orbit coupling rest on a further run, with no atom moved. All the others leave it out.", "The hull is built from a list of measured and predicted phases of these elements, in the same method. Most of those were relaxed by a learned potential and then loosely by DFT, which in a few left the potential's cell as it was.", "In our tests the cohesive energies of 22 transition metals missed by 0.4 eV per atom on average, and a compound carries its elements' errors in proportion.", "The states at the Fermi level are averaged over about 0.1 eV.", "The formation energy is relative to fcc Ca, fcc Au and grey Sn.", "r²SCAN puts grey tin, the reference for Sn, about 0.1 eV per atom too far below white tin, the metal (against the real difference in Mehl et al., arXiv:2010.07168). So a metal's formation energy can be about 0.1 eV too high for each Sn atom, as our fit to measured intermetallics also finds, with a wide scatter. That changes its energy above the hull only where elemental Sn is a competing phase."], "values": {"formation_energy_eV_per_atom": -0.756, "energy_above_hull_meV_per_atom": 50, "cohesive_energy_eV_per_atom": 3.47, "band_gap_eV": 0.0, "states_at_fermi_level_per_eV_per_atom": 0.47, "unenhanced_sommerfeld_coefficient_mJ_per_K2_per_mol_of_atoms": 1.1, "density_g_per_cm3": 6.36, "volume_Å3_per_atom": 25.84, "magnetic_order": "none", "formation_energy_with_spin_orbit_eV_per_atom": -0.749, "band_gap_with_spin_orbit_eV": 0.0, "states_at_fermi_level_with_spin_orbit_per_eV_per_atom": 0.49, "dimensions_of_bonding": 3, "is_polar": false, "nearest_neighbours_Å": {"Ca–Au": 3.23, "Ca–Sn": 3.23}, "neighbours": {"Ca": "4 Sn at 3.23 Å, 4 Au at 3.23 Å and 6 Ca at 3.72 Å", "Au": "8 Ca at 3.23 Å [cube]", "Sn": "8 Ca at 3.23 Å [cube]"}, "shortest_distances_of_other_pairs_Å": {"Au–Sn": 3.72}, "lowest_mixture_of_other_formulas": [{"formula": "Ca3Au3Sn", "space_group": "Pnma", "share_of_atoms": 0.583, "formation_energy_eV_per_atom": -0.839, "structure_is_by_analogy": true}, {"formula": "Ca2Sn", "space_group": "Pnma", "share_of_atoms": 0.25, "formation_energy_eV_per_atom": -0.766, "structure_is_from": "the Materials Project"}, {"formula": "CaSn", "space_group": "Cmcm", "share_of_atoms": 0.167, "formation_energy_eV_per_atom": -0.75, "structure_is_from": "the Materials Project"}], "energy_above_that_mixture_meV_per_atom": 50}, "structure": {"cell": {"a": 7.45}, "sites": [["Ca", "8c", 0.25, 0.25, 0.25], ["Au", "4a", 0, 0, 0], ["Sn", "4b", 0.5, 0.5, 0.5]], "relaxed_in": "r²SCAN", "before_relaxation": {"source": "a calculated one from the Alexandria database", "space_group": "Fm-3m", "cell": {"a": 7.482}, "sites": [["Ca", "8c", 0.25, 0.25, 0.25], ["Au", "4a", 0, 0, 0], ["Sn", "4b", 0.5, 0.5, 0.5]]}}, "notes_on_the_results": {"notes": ["Another structure of this formula, one from Alexandria in space group P4/mmm, lies 14 meV per atom below the crystal. That structure has a formation energy of −0.770 eV per atom and 25.6 Å³ per atom, and is listed with 4 atoms in its primitive cell. On its own mesh of k-points, that structure's gap is zero in r²SCAN.", "The relaxed crystal is itself among the listed phases, one built by analogy with a form of Ca₂AgSn.", "No lower state came from starting with parallel or opposed spins."]}, "run_times": {"relaxation_and_ground_state": ["The learned potential PET-MAD, first guess at the structure, which DFT may not use (4 atoms): 36 s on 4 vCPUs (AMD EPYC).", "r²SCAN single point, 8 runs: from 6 s (4 atoms, 7×7×7 k-mesh, light settings) to 23 s (8 atoms, 256 k-points, spin-polarised, light settings) on 4 vCPUs (Intel Xeon), summing to 83 s.", "r²SCAN relaxation, 2 runs (4 atoms): 9 s (7×7×7 k-mesh, 4 steps) and 17 s (13×13×13 k-mesh, 2 steps) on 4 vCPUs (Intel Xeon).", "r²SCAN single point with band energies (4 atoms, 432 k-points, bands at 83 k-points): 11 s on 4 vCPUs (Intel Xeon).", "r²SCAN single point with density of states (4 atoms, 11×11×11 k-mesh): 12 s on 4 vCPUs (Intel Xeon).", "r²SCAN+SOC single point with density of states (4 atoms, 11×11×11 k-mesh): 7 s on 16 vCPUs (AMD EPYC).", "Together these used 13 vCPU-minutes."]}}